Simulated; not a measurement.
{"material": "HfO2 with Gd on 6.25% of the cation sites and compensating vacancies on 1.56% of the O sites, as a (001) film at -2% biaxial strain", "wanted": "its permittivity, stiffness and piezoelectric constants", "series": ["Fluorite oxides with 2 Gd on cation sites and 1 anion vacancy, in a cell of 32 formula units, as a (001) film at -2% strain: the host changes", "HfO2 with 2 X on cation sites and 1 anion vacancy, in a cell of 32 formula units, as a (001) film at -2% strain: the element X changes", "HfO2 with 2 Gd on cation sites and 1 anion vacancy, in a cell of 32 formula units, as a (001) film: the strain changes", "HfO2 with 2n Gd on cation sites and n anion vacancies, in a cell of 32 formula units, as a (001) film at -2% strain: the number n changes"], "method": "Plane-wave PAW DFT in our DFT code, at 0 K, in a neutral periodic cell of 32 formula units, Hf30Gd2O63, with a smooth cutoff centred at 570 eV (510 in HSE06). Structures were searched with the learned potential PET-MAD, and relaxed on the forces of r²SCAN+rVV10. The cations are in one fixed quasi-random arrangement. Vacancies and guest anions are on the lowest sites that a search of each stress-free phase found. The search for the tetragonal phase leans against forms in which Hf and Zr lose their eighth bond, so such a form can lie lower. The film is a bulk cell with no surfaces, whose plane is held at this strain from the same composition's stress-free polar phase (positive is tensile). It can stretch and shear out of that plane. The other phases are clamped to that plane, each in the lowest of the orientations that fit it best. One that wasn't found may last in an orientation that fits less well. The 4f shell of Gd is held in the core. Values in r²SCAN, PBEsol and LDA are each relaxed again in that functional, on its own lattice. Gaps are between the last filled and the first empty level on four k-points that include Γ, after a search for lower electronic states, and HSE06's are on the r²SCAN+rVV10 structures. Optical permittivities and Born charges are by perturbation theory, on k-points that our DFT code refines. The ions' harmonic response, the stiffness and the Berry phases are by finite differences on the k-point (¼, ¼, ¼).", "definitions": "Permittivities are relative and at fixed strain, stiffnesses are at fixed field, and piezoelectric constants are the proper ones. All are those of one domain, with no part from moving walls, hopping defects or a change of phase. Axes 1, 2 and 3 are x, y and z, which lie along or near each cell's a, b and c. In the polar phase a is the long axis, and c points along the polarisation as counted from the fluorite structure. The tetragonal phase has a cell like the fluorite's, and its fourfold axis is that of its largest shift, which is usually a. d33f is along the normal of the film, with the plane across it clamped. A mean is a third of the trace. Stiffnesses are the slopes of the stress in the strained state, and C13 is that of σ3. The effective polar frequency is that at which one vibration with all the Born charges' strength would give the ions' part of the permittivity. The shifts are means along axis 3, for a field or a strain along it, and linearity is tested only there. Coordinations are Hoppe's effective ones.", "known_errors": ["Mean errors of r²SCAN+rVV10 against measurements at room temperature, with marks that were set beforehand: monoclinic and polar fluorites' static permittivity, 17% on 4 values (mark 25%); bulk yttria-stabilised zirconia's static permittivity, 21% on 4 values (mark 20%) and 44% on 1 change with doping, which misses; doped tetragonal and cubic films' static permittivity, 41% on 6 values (mark 25%), which misses; yttria-stabilised zirconia's optical permittivity, 9% on 1 value (mark 10%).", "For HfO2 and its alloys alone, the sizes were off by these amounts: static permittivity −31 to +145% (8 values).", "For ZrO2 and its alloys alone, the sizes were off by these amounts: static permittivity −11 to +27% (6 values); optical permittivity +9% (1 value).", "Laboratories differ by up to about half on these permittivities. Stiffnesses, piezoelectric constants, strained films and uncompensated vacancies weren't checked against measurements.", "Against denser k-meshes, in one or two doped cells, the semilocal permittivities, stiffnesses and e33 moved by 0.2% at most, and the shears' e by under 2%, but the one k-point splits tetragonal HfO2's two equal principal values by up to 6%.", "In 16 polar cells VASP, along our DFT code's patterns of shifts, differed on average by 2.9% in the ions' part of ε33, 3.7% in e33 and 0.6% in C33.", "In 3 doped hafnias, the standard deviation between two or three quasi-random arrangements was 0 to 2% in the monoclinic phase's mean static permittivity, 1 to 5% in the polar one's, 18 to 39% in the tetragonal one's and 7 to 43% in e33.", "In 5 doped zirconias, the standard deviation between two or three quasi-random arrangements was 0 to 1% in the monoclinic phase's mean static permittivity, 1 to 10% in the polar one's, 2 to 7% in the tetragonal one's and 3 to 32% in e33."], "doubts": ["Some of these results are doubtful; see the notes after them."], "phases": {"polar orthorhombic (Pca2₁)": {"mean_static_permittivity": {"r²SCAN+rVV10": 20.0, "r²SCAN": 20.4, "PBEsol": 21.2, "LDA": 20.4}, "static_permittivity_normal_to_the_film": {"r²SCAN+rVV10": 21.8, "r²SCAN": 22.2, "PBEsol": 22.7, "LDA": 21.8}, "static_permittivity_11_22_33": {"r²SCAN+rVV10": [17.6, 20.6, 21.8], "r²SCAN": [18.0, 21.1, 22.2], "PBEsol": [18.6, 22.2, 22.7], "LDA": [17.9, 21.4, 21.8]}, "mean_optical_permittivity": {"r²SCAN+rVV10": 4.71, "r²SCAN": 4.68, "PBEsol": 5.1, "LDA": 5.13}, "e33_C_per_m2": {"r²SCAN+rVV10": -0.94, "r²SCAN": -0.75, "PBEsol": -0.84, "LDA": -1.04}, "e31_C_per_m2": {"r²SCAN+rVV10": -0.77, "r²SCAN": -0.87, "PBEsol": -0.71, "LDA": -0.56}, "e32_C_per_m2": {"r²SCAN+rVV10": -1.53, "r²SCAN": -1.45, "PBEsol": -1.44, "LDA": -1.47}, "e15_C_per_m2": {"r²SCAN+rVV10": 0.0, "r²SCAN": -0.04, "PBEsol": 0.01, "LDA": 0.06}, "e24_C_per_m2": {"r²SCAN+rVV10": 0.74, "r²SCAN": 0.74, "PBEsol": 0.79, "LDA": 0.83}, "d33f_pm_per_V": {"r²SCAN+rVV10": -2.31, "r²SCAN": -1.82, "PBEsol": -2.11, "LDA": -2.53}, "C11_C22_C33_GPa": {"r²SCAN+rVV10": [447, 398, 419], "r²SCAN": [436, 401, 422], "PBEsol": [427, 383, 404], "LDA": [456, 400, 421]}, "C23_C13_C12_GPa": {"r²SCAN+rVV10": [147, 143, 197], "r²SCAN": [147, 138, 190], "PBEsol": [144, 141, 191], "LDA": [152, 157, 208]}, "C44_C55_C66_GPa": {"r²SCAN+rVV10": [95, 96, 140], "r²SCAN": [94, 92, 137], "PBEsol": [88, 89, 132], "LDA": [92, 96, 140]}, "gap_eV": {"r²SCAN+rVV10": 3.79, "r²SCAN": 3.87, "PBEsol": 3.37, "LDA": 3.32, "HSE06": 4.89}, "lattice_constants_A": {"r²SCAN+rVV10": [5.146, 4.936, 5.146], "r²SCAN": [5.162, 4.948, 5.159], "PBEsol": [5.142, 4.935, 5.145], "LDA": [5.095, 4.896, 5.103]}, "what_explains_them_in_r²SCAN+rVV10": {"angles_deg": [89.7, 90.0, 90.0], "volume_per_cation_site_A3": 32.67, "density_g_per_cm3": 10.605, "by_element": {"Gd": {"coordination": 6.4, "bond_A": 2.275, "bader_charge_e": 2.19, "mean_born_charge_e": 4.06, "shift_against_O_pm_per_MV_per_cm": 0.99, "shift_against_O_pm_per_percent_of_strain": -1.66}, "Hf": {"coordination": 6.7, "bond_A": 2.114, "bader_charge_e": 2.72, "mean_born_charge_e": 5.18, "shift_against_O_pm_per_MV_per_cm": 0.68, "shift_against_O_pm_per_percent_of_strain": -0.78}, "O": {"coordination": 3.4, "bond_A": 2.117, "bader_charge_e": -1.36, "mean_born_charge_e": -2.6}}, "mean_stress_in_the_plane_GPa": -9.9, "anions'_mean_polar_shift_A": 0.286, "vacancies'_and_guest_anions'_sites": [{"what": "anion vacancy", "bonded_sites": ["Gd", "Hf", "Hf"], "nearest_dopant_A": 2.0}], "effective_polar_frequency_per_cm": 320, "ions'_part_of_the_permittivity_33": {"linear": 17.1, "between fields of ±1 MV/cm": 17.1}, "with_the_ions_clamped": {"e33_C_per_m2": 0.62, "C33_GPa": 462}, "ions'_part_of_e33_C_per_m2": {"linear": -1.57, "between strains of ±0.5%": -1.57}}}, "tetragonal (P4₂/nmc)": {"orientation": "It has its fourfold axis in the film's plane.", "mean_static_permittivity": {"r²SCAN+rVV10": 39.4, "r²SCAN": 57.5, "PBEsol": 42.0, "LDA": 35.1}, "static_permittivity_normal_to_the_film": {"r²SCAN+rVV10": 46.4, "r²SCAN": 66.1, "PBEsol": 48.6, "LDA": 39.4}, "static_permittivity's_principal_values": {"r²SCAN+rVV10": [20.7, 38.6, 59.0], "r²SCAN": [20.7, 43.0, 108.9], "PBEsol": [22.3, 41.4, 62.2], "LDA": [22.4, 36.2, 46.6]}, "mean_optical_permittivity": {"r²SCAN+rVV10": 4.74, "r²SCAN": 4.72, "PBEsol": 5.15, "LDA": 5.19}, "gap_eV": {"r²SCAN+rVV10": 4.8, "r²SCAN": 4.86, "PBEsol": 4.21, "LDA": 4.14, "HSE06": 5.98}, "lattice_constants_A": {"r²SCAN+rVV10": [5.146, 4.936, 5.124], "r²SCAN": [5.162, 4.948, 5.138], "PBEsol": [5.142, 4.935, 5.12], "LDA": [5.095, 4.896, 5.075]}, "share_of_Hf_and_Zr_with_eight_bonds_of_those_that_vacancies_allow": {"r²SCAN+rVV10": 0.99, "r²SCAN": 0.91, "PBEsol": 0.95, "LDA": 0.99}, "what_explains_them_in_r²SCAN+rVV10": {"angles_deg": [90.6, 89.9, 90.0], "volume_per_cation_site_A3": 32.54, "density_g_per_cm3": 10.649, "by_element": {"Gd": {"coordination": 7.8, "bond_A": 2.329, "bader_charge_e": 2.22, "mean_born_charge_e": 4.05, "shift_against_O_pm_per_MV_per_cm": 1.41}, "Hf": {"coordination": 6.8, "bond_A": 2.131, "bader_charge_e": 2.73, "mean_born_charge_e": 5.26, "shift_against_O_pm_per_MV_per_cm": 1.67}, "O": {"coordination": 3.5, "bond_A": 2.142, "bader_charge_e": -1.37, "mean_born_charge_e": -2.64}}, "mean_stress_in_the_plane_GPa": -7.5, "anions'_mean_tetragonal_shift_along_a_b_c_A": [0.2, 0.0, 0.09], "vacancies'_and_guest_anions'_sites": [{"what": "anion vacancy", "bonded_sites": ["Hf", "Hf", "Hf", "Hf"], "nearest_dopant_A": 4.0}], "effective_polar_frequency_per_cm": 213, "ions'_part_of_the_permittivity_33": {"linear": 41.5, "between fields of ±1 MV/cm": 42.9}}}, "monoclinic (P2₁/c)": {"orientation": "It has its long axis (when stress-free) along the film's normal and its twofold axis in the film's plane.", "mean_static_permittivity": {"r²SCAN+rVV10": 16.4, "r²SCAN": 16.7, "PBEsol": 17.2, "LDA": 16.5}, "static_permittivity_normal_to_the_film": {"r²SCAN+rVV10": 14.5, "r²SCAN": 14.8, "PBEsol": 15.1, "LDA": 14.4}, "static_permittivity's_principal_values": {"r²SCAN+rVV10": [14.1, 17.2, 17.9], "r²SCAN": [14.3, 17.6, 18.3], "PBEsol": [14.7, 18.0, 18.9], "LDA": [14.1, 17.3, 18.2]}, "mean_optical_permittivity": {"r²SCAN+rVV10": 4.56, "r²SCAN": 4.52, "PBEsol": 4.93, "LDA": 4.96}, "gap_eV": {"r²SCAN+rVV10": 4.26, "r²SCAN": 4.34, "PBEsol": 3.8, "LDA": 3.73, "HSE06": 5.41}, "lattice_constants_A": {"r²SCAN+rVV10": [5.146, 4.936, 5.372], "r²SCAN": [5.162, 4.948, 5.401], "PBEsol": [5.142, 4.935, 5.382], "LDA": [5.095, 4.896, 5.33]}, "what_explains_them_in_r²SCAN+rVV10": {"angles_deg": [97.9, 90.1, 90.0], "volume_per_cation_site_A3": 33.79, "density_g_per_cm3": 10.254, "by_element": {"Gd": {"coordination": 6.7, "bond_A": 2.267, "bader_charge_e": 2.19, "mean_born_charge_e": 3.94, "shift_against_O_pm_per_MV_per_cm": 0.4}, "Hf": {"coordination": 6.5, "bond_A": 2.104, "bader_charge_e": 2.71, "mean_born_charge_e": 5.12, "shift_against_O_pm_per_MV_per_cm": 0.4}, "O": {"coordination": 3.4, "bond_A": 2.11, "bader_charge_e": -1.36, "mean_born_charge_e": -2.56}}, "mean_stress_in_the_plane_GPa": -10.1, "vacancies'_and_guest_anions'_sites": [{"what": "anion vacancy", "bonded_sites": ["Hf", "Hf", "Hf"], "nearest_dopant_A": 3.4}], "effective_polar_frequency_per_cm": 358, "ions'_part_of_the_permittivity_33": {"linear": 10.0, "between fields of ±1 MV/cm": 10.0}}}}, "changes": {"from": "HfO2 with Gd on 6.25% of the cation sites and compensating vacancies on 1.56% of the O sites, as a (001) film at 0% biaxial strain", "the polar phase's static permittivity normal to the film": {"r²SCAN+rVV10": -0.5, "r²SCAN": -0.8, "PBEsol": -0.6, "LDA": -0.2, "methods_agree_on_the_sign": "too close to tell"}, "the polar phase's e33, in C/m²": {"r²SCAN+rVV10": 0.48, "r²SCAN": 0.53, "PBEsol": 0.48, "LDA": 0.43, "methods_agree_on_the_sign": "yes"}, "the polar phase's d33 with its plane clamped, in pm/V": {"r²SCAN+rVV10": 1.39, "r²SCAN": 1.5, "PBEsol": 1.47, "LDA": 1.32, "methods_agree_on_the_sign": "yes"}, "the tetragonal phase's static permittivity normal to the film, with its fourfold axis in the film's plane": {"methods_agree_on_the_sign": "yes", "note": "In at least one method the other case's tetragonal cell is far from its pure phase."}, "the monoclinic phase's static permittivity normal to the film, with its long axis (when stress-free) along the film's normal and its twofold axis in the film's plane": {"r²SCAN+rVV10": -0.2, "r²SCAN": -0.3, "PBEsol": -0.3, "LDA": -0.2, "methods_agree_on_the_sign": "too close to tell"}}, "r²SCAN+rVV10_structure_of_the_polar_phase": {"cell_A": [[10.292, 0.0, 0.0], [0.0, 9.871, 0.0], [0.009, 0.06, 10.291]], "fractional_positions": {"Gd": "0.9886 0.9964 0.9953; 0.7605 0.4961 0.7443", "Hf": "0.9837 0.9898 0.5013; 0.0196 0.7555 0.7484; 0.0197 0.7590 0.2495; 0.9842 0.4889 0.9994; 0.9847 0.4881 0.4971; 0.0151 0.2601 0.7497; 0.0187 0.2618 0.2522; 0.7643 0.9838 0.7455; 0.7687 0.9934 0.2539; 0.7388 0.7680 0.0175; 0.7345 0.7606 0.4954; 0.7677 0.4899 0.2507; 0.7334 0.2592 0.0030; 0.7340 0.2559 0.4988; 0.4835 0.9914 0.9969; 0.4819 0.9928 0.4966; 0.4983 0.7644 0.7412; 0.5150 0.7599 0.2481; 0.4859 0.4884 0.0043; 0.4863 0.4864 0.5034; 0.5174 0.2548 0.7522; 0.5173 0.2593 0.2510; 0.2603 0.9921 0.7496; 0.2665 0.9913 0.2484; 0.2343 0.7567 0.9996; 0.2316 0.7580 0.4973; 0.2697 0.4863 0.7510; 0.2693 0.4904 0.2528; 0.2330 0.2631 0.0049; 0.2335 0.2585 0.5006", "O": "0.8582 0.8393 0.8696; 0.8794 0.8449 0.6237; 0.8723 0.8522 0.3766; 0.8764 0.8484 0.1340; 0.9406 0.5882 0.8199; 0.8196 0.5874 0.5452; 0.9392 0.5838 0.3083; 0.8098 0.5842 0.0549; 0.8749 0.3404 0.8792; 0.8814 0.3501 0.6222; 0.8694 0.3520 0.3752; 0.8810 0.3561 0.1278; 0.9318 0.0811 0.7914; 0.8097 0.0790 0.5606; 0.9361 0.0892 0.3204; 0.8082 0.0926 0.0794; 0.6174 0.8619 0.8722; 0.6251 0.8918 0.6235; 0.6174 0.8947 0.3750; 0.6293 0.9032 0.1267; 0.5830 0.6465 0.5940; 0.6865 0.6649 0.3132; 0.5693 0.6607 0.0688; 0.6155 0.3887 0.8796; 0.6258 0.3823 0.6198; 0.6213 0.3984 0.3747; 0.6312 0.3962 0.1278; 0.6795 0.1466 0.8284; 0.5658 0.1544 0.5720; 0.6822 0.1615 0.3213; 0.5598 0.1631 0.0693; 0.3646 0.8543 0.8723; 0.3759 0.8551 0.6194; 0.3679 0.8523 0.3718; 0.3849 0.8533 0.1209; 0.4529 0.5870 0.8225; 0.3255 0.5930 0.5746; 0.4374 0.5899 0.3248; 0.3195 0.5888 0.0718; 0.3701 0.3521 0.8760; 0.3814 0.3505 0.6265; 0.3723 0.3530 0.3781; 0.3803 0.3525 0.1284; 0.4335 0.0821 0.8147; 0.3141 0.0883 0.5688; 0.4350 0.0879 0.3181; 0.3157 0.0860 0.0650; 0.1230 0.8855 0.8663; 0.1303 0.8958 0.6212; 0.1193 0.8973 0.3748; 0.1395 0.8884 0.1288; 0.1931 0.6566 0.8165; 0.0690 0.6577 0.5680; 0.1862 0.6599 0.3205; 0.0634 0.6633 0.0646; 0.1221 0.3963 0.8766; 0.1334 0.3964 0.6275; 0.1227 0.3972 0.3765; 0.1328 0.4060 0.1280; 0.1784 0.1565 0.8278; 0.0649 0.1631 0.5657; 0.1877 0.1624 0.3201; 0.0712 0.1744 0.0801"}}, "notes_on_the_results": {"doubts": ["The methods disagree widely on the tetragonal phase's mean static permittivity: from 35.1 to 57.5."]}, "run_times": ["one phase's search with PET-MAD, and its r²SCAN+rVV10 relaxations in our DFT code, 3 runs (95 atoms): 1,047 to 1,539 s each on 4 vCPUs (AMD EPYC).", "one phase's search with PET-MAD, and its r²SCAN+rVV10 relaxations in our DFT code, 3 runs (95 atoms): 1,189 to 1,769 s each on 8 vCPUs (AMD EPYC).", "one phase's r²SCAN+rVV10 relaxations in our DFT code as a clamped film, with starts and steps from PET-MAD, 3 runs (95 atoms): 196 to 1,243 s each on 8 vCPUs (Intel Xeon).", "r²SCAN+rVV10 relaxations and responses to fields and strains, for 3 phases, in our DFT code (95 atoms): 9,949 s on 16 vCPUs (Intel Xeon).", "the phases relaxed again in r²SCAN, in our DFT code, with steps from PET-MAD (95 atoms): 470 s on 8 vCPUs (Intel Xeon).", "r²SCAN relaxations and responses to fields and strains, for 3 phases, in our DFT code (95 atoms): 3,912 s on 16 vCPUs (Intel Xeon).", "the phases relaxed again in PBEsol, in our DFT code, with steps from PET-MAD (95 atoms): 554 s on 8 vCPUs (Intel Xeon).", "PBEsol relaxations and responses to fields and strains, for 3 phases, in our DFT code (95 atoms): 1,445 s on 16 vCPUs (AMD EPYC).", "the phases relaxed again in LDA, in our DFT code, with steps from PET-MAD (95 atoms): 172 s on 8 vCPUs (Intel Xeon).", "LDA relaxations and responses to fields and strains, for 3 phases, in our DFT code (95 atoms): 4,192 s on 16 vCPUs (Intel Xeon).", "HSE06 single points in our DFT code, with a search for lower electronic states (95 atoms): 2,012 s on 16 vCPUs (Intel Xeon)."]}